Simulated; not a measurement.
{"formula": "LaSc2", "space_group": "C2/m", "property": "orbital make-up of the electronic states", "method": {"name": "r²SCAN, with Löwdin's projections of the states", "program": "our DFT code", "known_error": "In our tests on 61 crystals, our DFT code and VASP agreed within 0.05 eV on a centre and 1 point on a share nine times in ten, but another choice of orbitals often changes a share by 10 to 60% of itself, and typically moves a centre by 0.1 eV, or by 0.3 for an early metal's d and 0.7 for a metal's p."}, "notes": ["Our DFT code projects the states on free atoms' orbitals, made orthogonal by Löwdin's method, and our own script averages over energy, so counts and shares are approximate.", "A shell's centre is the mean energy of the middle 80% of its filled states, over all its element's atoms, and its marks are the means around their 10% and 90% points. Its count includes its share of the bonds, so a formally empty shell has one too.", "Energies are from the Fermi level, and states are counted down to −12 eV, or −17 for La 5d and Sc 3d. A shell may have gaps between its marks, so its centre is a mean and needn't be a level. Weight in a distant band can pull a mark far out, and the centre too.", "Densities of states are of both spins, and are converged to about 5%, except beside narrow peaks and in dips. Those at the Fermi level are averaged over about 0.1 eV, so beside a steep edge they take in its tail.", "The rest of the states lies in shells that aren't named, such as most elements' outer s, or in no orbital, as between the atoms. Most metals' empty p shells aren't projected on, so their neighbours' counts and shares take in part of that weight.", "The d shells of La and Sc are wide enough to take in part of the neighbours' states, so their weight in the filled states and at the Fermi level can be too high.", "The f shell of La is empty in the free atom, so its count is mixed in from other states, and its weight in the filled states and at the Fermi level depends much on the projection."], "caution": "The crystal's structure or ground state is in some doubt; see the notes after the results.", "structure": {"cell": {"a": 12.598, "b": 3.53, "c": 8.031, "beta": 102.89}, "sites": [["La", "4i", 0.0186, 0, 0.2953], ["Sc", "4i", 0.2927, 0, 0.3557], ["Sc", "4i", 0.3481, 0, 0.9725]], "relaxed_in": "r²SCAN", "starting_structure": "a calculated one from the Alexandria database"}, "values": {"filled_shells": {"La 5d": {"electrons_per_atom": 2.7, "centre_eV": -1.07, "lower_mark_eV": -2.2, "upper_mark_eV": -0.2}, "La 4f": {"electrons_per_atom": 0.1, "centre_eV": -0.54, "lower_mark_eV": -1.4, "upper_mark_eV": -0.1}, "Sc 3d": {"electrons_per_atom": 1.7, "centre_eV": -0.73, "lower_mark_eV": -1.8, "upper_mark_eV": -0.1}}, "states_at_the_fermi_level_per_eV_per_atom": 1.3, "mean_states_per_eV_per_atom_in_ranges_from_the_fermi_level": {"−1.5 to 0 eV": 1.33, "−0.3 to 0 eV": 1.55, "0 to 0.3 eV": 1.26, "0 to 1.5 eV": 1.69}, "shares_at_the_fermi_level_percent": {"Sc 3d": 60, "La 5d": 25, "La 4f": 3, "the rest": 12}, "states_at_the_fermi_level_per_eV_per_atom_of_its_element": {"La 5d": 0.96, "La 4f": 0.13, "Sc 3d": 1.17}}, "ground_state": {"method": "r²SCAN", "program": "our DFT code", "energy_above_hull_meV_per_atom": 76, "magnetic_order": "antiferromagnetic", "kind_of_order_is_decided_in_this_method": false}, "notes_on_the_results": {"notes": ["Within 1.5 eV of the Fermi level the density of states, per eV and atom and averaged over about 0.1 eV, is highest (2.64) at the upper end of that range. Within 1.5 eV of the Fermi level it is lowest (0.76) at the lower end of that range.", "The remaining notes are on the crystal's structure and ground state.", "The magnetic order is undecided, since the lowest states are too close to rank with confidence. DFT often gives a metal weak moments that the real one lacks, so this one's may not be real."]}, "run_times": {"this_property": ["Our DFT code, r²SCAN single point with density of states (12 atoms, 11×11×11 k-mesh, 19×19×19 k-mesh for the density of states, spin-polarised): 7.7 min on 16 vCPUs (AMD EPYC)."]}}